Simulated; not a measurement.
{"what": "the Si 2p XPS line, atom by atom", "series": ["the Si 2p line in this stack, by the atom's bonds and depth, with typical atoms of the commonest and the most unlike bondings", "the core lines of SiO₂ on relaxed Si₀.₅Ge₀.₅(001) and of stacks of the same bonding, by the channel's share of Ge", "the Si 2p line of a film, from that of the Si₀.₅Ge₀.₅ beside it, by the film", "the Si 2p line of Si in each bonding at an interface, from that of the Si₀.₅Ge₀.₅ there, by the stack"], "stack": "SiO₂ on relaxed Si₀.₅Ge₀.₅(001)", "model": "The clean cell has 212 atoms and is 11.1 × 11.1 Å in the plane. It repeats 18 Å of Si₀.₅Ge₀.₅ and 12 Å of amorphous SiO₂, with no vacuum. In the plane the Si₀.₅Ge₀.₅ has r²SCAN's lattice constant (a = 5.550 Å). The alloy is ordered, but its atoms that bond to the film's anions are all Si, and those that bear H are Ge. Its band edges are those of a 16-atom cell, which in r²SCAN lay within 0.06 eV (about 10% of the gap) of the mean of six random 64-atom ones. The film is one small, fully bonded network of about 2.2 g/cm³, which stands in for the glass. The channel's atoms with one, two and three bonds to O number 5, 2 and 1 at interface 1, and 4, 3 and 2 at interface 2. The cell is one of 48 networks that were annealed by switching bonds under a model of springs, with four H atoms on chosen sorts of site. The learned potential PET-MAD relaxed the lowest, and r²SCAN chose among eight for a low energy, a clean gap, a small field in the channel and a usual density. The cell was aged until 47 anneals and pushes with PET-MAD proposed nothing that r²SCAN put 0.01 eV lower. r²SCAN then relaxed its atoms and its period. A real interface has many local structures, and this is only one.", "method": "XPS binding energies by ΔSCF in VASP 6.6.1, with plane waves to 420 eV and PAW potentials, in the screened hybrid HSE06, the meta-GGA r²SCAN and the GGA PBEsol, each self-consistent. A binding energy is the total energy with one core electron taken from one atom, less the ground state's, with the atoms held. The valence electrons relax about the hole. The hole is spherical and has no spin, and the other core electrons are frozen, so there are no multiplets, spin–orbit splittings, satellites or widths. The structures were relaxed beforehand in our DFT code's HSE06. The runs have the one k-point (¼, ¼, ¼). The electron leaves the cell, and the hole's periodic images are removed by this study's own solution of Komsa and Pasquarello's model, with the layers' calculated optical permittivities. That leaves a lone hole at its nearest interface, with the thick layer on each side going on for ever, and with any layer of under 8.5 Å between them as it is. No layer has free carriers. The PAW files are Ge_d_GW, H, O and Si_GW. VASP's warning from BRMIX comes once, as a charged cell's run starts from neutral atoms' densities, and is harmless there. Where mixing didn't settle, a run went on by direct minimisation, and any error from FEXCP is that first try's.", "known_errors": "Against measurements, this study's HSE06 values (r²SCAN's at metals) were off on average by 0.32 eV (28.4%) in 55 shifts of atoms at interfaces or defects (with the right sign in 50 of the 51 of 0.3 eV or more), 0.33 eV (12.1%) in 16 shifts between layers (with the right sign in 16 of the 16 of 0.3 eV or more) and 0.42 eV (42% of a typical shift of 1 eV) in 38 lines counted from another element's or from a metal's Fermi level. Our marks are 25% with nine right signs in ten for each of the first two groups, and 0.5 eV for the third. By those, the first misses. Without GeO₂'s values, whose miss led us to change Ge's PAW file, the first group was 0.29 eV (26.6%) off, and the first misses. 49 more measured values have no calculated one. A measured peak's assignment to a bonding is itself often inferred, and some were measured on another shell, as Ga's and Ge's 3d. Of the shifts in the first two groups, Si's 36 were 0.20 eV (10.8%) off. As a test of the frozen core, HSE06's shifts between gas molecules were set against all-electron ΔSCF in PySCF: Si 2p was, on average over 5 shifts, 0.26 eV (12%) too large. In r²SCAN, a cell of twice the area moved six shifts in three clean stacks by up to 0.04 eV (4% of a shift of 1 eV), and a 4 × 4 mesh of k-points by up to 0.01. A shift between two layers includes this model's interface dipole. Its error can only be judged from the band offsets, which have the functional's own error too. In our DFT code's HSE06 its barrier for electrons from Si₀.₅Ge₀.₅ into amorphous SiO₂, as a mean over its interfaces, is 0.82 eV (27%) under one laboratory's measurement.", "conventions": "A shift is positive where the binding energy is higher, and counts from a layer's mean line in the clean stack: Si 2p from that of the Si₀.₅Ge₀.₅. A mean line is that of the layer's regular inner atoms, with their mean initial state and the mean screening of up to three of them. A shift's initial-state part is that of the core's Kohn–Sham level in the ground state, and its final-state part is the rest, which comes from how the hole is screened. Each binding energy is calculated as a difference from the same line in a gas, and put on an absolute scale by the measured Si 2p at 107.3 eV in SiH₄ (as given in Ozaki, arXiv:1607.05544, 2016). A shift uses no measured value. The valence edge of Si₀.₅Ge₀.₅ is its bulk's, at the layer's middle in the clean stack, in each functional's own bands, and a crystal's includes spin–orbit coupling. Its distance from this cell's last filled level is our DFT code's, with r²SCAN's for PBEsol. A measurement from the Fermi level is higher by that level's height over the edge. An IAO charge is an atom's charge in our DFT code's intrinsic atomic orbitals, in HSE06, without the hole. Atoms keep their numbers in the clean stack. A depth counts from the plane that divides two layers, which an interface's own atoms can lie on either side of. Both interfaces are relaxed Si₀.₅Ge₀.₅(001) under SiO₂.", "mean_lines": [{"line": "Si 2p", "layer": "Si₀.₅Ge₀.₅", "inner_atoms": 36, "of_which_a_hole_counts_in_the_mean": 1, "shift_eV": "the zero", "Si 2p binding energy from the valence edge of Si₀.₅Ge₀.₅, eV": {"HSE06": 99.61, "r²SCAN": 99.72, "PBEsol": 100.01}, "standard_deviation_of_their_initial_state_shifts_in_PBEsol_eV": 0.09, "slope_of_the_layer's_initial_state_shifts_along_z_in_PBEsol_eV_per_nm": 0.02, "part of the line that is screening by the other layers, in the continuum model, eV": 0.02}, {"line": "Si 2p", "layer": "amorphous SiO₂", "inner_atoms": 17, "of_which_a_hole_counts_in_the_mean": 3, "shift_eV": {"HSE06": 4.15, "r²SCAN": 4.26, "PBEsol": 3.87}, "Si 2p binding energy from the valence edge of Si₀.₅Ge₀.₅, eV": {"HSE06": 103.76, "r²SCAN": 103.97, "PBEsol": 103.89}, "standard_deviation_of_their_initial_state_shifts_in_PBEsol_eV": 0.2, "slope_of_the_layer's_initial_state_shifts_along_z_in_PBEsol_eV_per_nm": 0.02, "part of the line that is screening by the other layers, in the continuum model, eV": -0.21}], "atoms_with_a_hole": [{"atom": "Si90", "place": "2.3 Å into the Si₀.₅Ge₀.₅ from interface 1", "bonds_angstrom": {"Si98": 2.386, "Si81": 2.397, "Ge82": 2.42, "Si97": 2.426}, "iao_charge": -0.1, "Si 2p shift, eV": {"HSE06": -0.06, "r²SCAN": -0.08, "PBEsol": -0.08}, "parts_of_PBEsol's_shift_eV": {"initial_state": -0.12, "final_state": 0.04}}, {"atom": "Si97", "place": "1.3 Å into the Si₀.₅Ge₀.₅ from interface 1", "bonds_angstrom": {"O195": 1.673, "Ge89": 2.387, "Si90": 2.426, "Ge100": 2.427}, "iao_charge": 0.59, "Si 2p shift, eV": {"HSE06": 0.87, "r²SCAN": 0.88, "PBEsol": 0.78}, "parts_of_PBEsol's_shift_eV": {"initial_state": 0.54, "final_state": 0.24}}, {"atom": "Si103", "place": "1.0 Å into the Si₀.₅Ge₀.₅ from interface 1", "bonds_angstrom": {"O143": 1.62, "O201": 1.649, "Si96": 2.367, "Ge95": 2.442}, "iao_charge": 1.09, "Si 2p shift, eV": {"HSE06": 1.94, "r²SCAN": 1.97, "PBEsol": 1.74}, "parts_of_PBEsol's_shift_eV": {"initial_state": 1.1, "final_state": 0.64}}, {"atom": "Si128", "place": "0.2 Å into the amorphous SiO₂ from interface 1", "bonds_angstrom": {"O179": 1.62, "O183": 1.641, "Si101": 2.325, "Si98": 2.367}, "iao_charge": 0.97, "Si 2p shift, eV": {"HSE06": 1.55, "r²SCAN": 1.57, "PBEsol": 1.37}, "parts_of_PBEsol's_shift_eV": {"initial_state": 0.52, "final_state": 0.85}}, {"atom": "Si135", "place": "6.0 Å into the amorphous SiO₂ from interface 2", "bonds_angstrom": {"O160": 1.604, "O153": 1.608, "O149": 1.61, "O197": 1.62}, "iao_charge": 1.84, "Si 2p shift, eV": {"HSE06": 4.12, "r²SCAN": 4.22, "PBEsol": 3.83}, "parts_of_PBEsol's_shift_eV": {"initial_state": 1.37, "final_state": 2.46}}, {"atom": "Si130", "place": "5.9 Å into the amorphous SiO₂ from interface 2", "bonds_angstrom": {"O204": 1.586, "O166": 1.607, "O176": 1.612, "O174": 1.616}, "iao_charge": 1.85, "Si 2p shift, eV": {"HSE06": 3.98, "r²SCAN": 4.09, "PBEsol": 3.71}, "parts_of_PBEsol's_shift_eV": {"initial_state": 1.22, "final_state": 2.49}}, {"atom": "Si115", "place": "5.7 Å into the amorphous SiO₂ from interface 2", "bonds_angstrom": {"O146": 1.608, "O167": 1.612, "O181": 1.621, "O187": 1.629}, "iao_charge": 1.86, "Si 2p shift, eV": {"HSE06": 4.39, "r²SCAN": 4.49, "PBEsol": 4.1}, "parts_of_PBEsol's_shift_eV": {"initial_state": 1.62, "final_state": 2.48}}, {"atom": "Si126", "place": "1.4 Å into the amorphous SiO₂ from interface 2", "bonds_angstrom": {"O161": 1.608, "O148": 1.613, "O157": 1.633, "O180": 1.639}, "iao_charge": 1.8, "Si 2p shift, eV": {"HSE06": 3.43, "r²SCAN": 3.52, "PBEsol": 3.14}, "parts_of_PBEsol's_shift_eV": {"initial_state": 1.25, "final_state": 1.89}}, {"atom": "Si4", "place": "0.2 Å into the amorphous SiO₂ from interface 2", "bonds_angstrom": {"O111": 1.622, "O110": 1.633, "O191": 1.645, "Ge5": 2.425}, "iao_charge": 1.47, "Si 2p shift, eV": {"HSE06": 2.68, "r²SCAN": 2.75, "PBEsol": 2.45}, "parts_of_PBEsol's_shift_eV": {"initial_state": 1.31, "final_state": 1.14}}, {"atom": "Si2", "place": "0.7 Å into the Si₀.₅Ge₀.₅ from interface 2", "bonds_angstrom": {"O168": 1.658, "Si12": 2.384, "Ge13": 2.402, "Si7": 2.441}, "iao_charge": 0.56, "Si 2p shift, eV": {"HSE06": 0.95, "r²SCAN": 0.95, "PBEsol": 0.83}, "parts_of_PBEsol's_shift_eV": {"initial_state": 0.53, "final_state": 0.3}}, {"atom": "Si7", "place": "0.8 Å into the Si₀.₅Ge₀.₅ from interface 2", "bonds_angstrom": {"O180": 1.681, "Si16": 2.325, "Si15": 2.349, "Si2": 2.441}, "iao_charge": 0.49, "Si 2p shift, eV": {"HSE06": 0.71, "r²SCAN": 0.7, "PBEsol": 0.6}, "parts_of_PBEsol's_shift_eV": {"initial_state": 0.29, "final_state": 0.31}}, {"atom": "Si6", "place": "0.9 Å into the Si₀.₅Ge₀.₅ from interface 2", "bonds_angstrom": {"O163": 1.623, "O157": 1.65, "Si16": 2.28, "Ge9": 2.357}, "iao_charge": 1.06, "Si 2p shift, eV": {"HSE06": 1.44, "r²SCAN": 1.49, "PBEsol": 1.3}, "parts_of_PBEsol's_shift_eV": {"initial_state": 0.6, "final_state": 0.7}}, {"atom": "Si12", "place": "1.9 Å into the Si₀.₅Ge₀.₅ from interface 2", "bonds_angstrom": {"Si2": 2.384, "Ge20": 2.408, "Ge3": 2.409, "Si17": 2.41}, "iao_charge": 0.01, "Si 2p shift, eV": {"HSE06": 0.13, "r²SCAN": 0.13, "PBEsol": 0.11}, "parts_of_PBEsol's_shift_eV": {"initial_state": 0.06, "final_state": 0.05}}, {"atom": "Si16", "place": "2.3 Å into the Si₀.₅Ge₀.₅ from interface 2", "bonds_angstrom": {"Si6": 2.28, "Si21": 2.297, "Si7": 2.325, "Ge24": 2.398}, "iao_charge": -0.15, "Si 2p shift, eV": {"HSE06": -0.62, "r²SCAN": -0.62, "PBEsol": -0.58}, "parts_of_PBEsol's_shift_eV": {"initial_state": -0.72, "final_state": 0.14}}, {"atom": "Si49", "place": "8.9 Å into the Si₀.₅Ge₀.₅ from interface 2", "bonds_angstrom": {"Si58": 2.361, "Si44": 2.364, "Ge41": 2.393, "Ge59": 2.393}, "iao_charge": 0.04, "Si 2p shift, eV": {"HSE06": -0.02, "r²SCAN": -0.02, "PBEsol": -0.02}, "parts_of_PBEsol's_shift_eV": {"initial_state": -0.02, "final_state": 0.0}}], "agreement_of_the_functionals_on_those_shifts": {"margin": 0.1, "all methods": {"on_each_atom's_sign": {"agree": 13, "disagree": 0, "too_close_to_tell": 2}, "on_each_pair's_order": {"agree": 102, "disagree": 0, "too_close_to_tell": 3}}, "r²SCAN against HSE06": {"on_each_atom's_sign": {"agree": 13, "disagree": 0, "too_close_to_tell": 2}, "on_each_pair's_order": {"agree": 102, "disagree": 0, "too_close_to_tell": 3}, "mean_difference": 0.0367, "mean_absolute_difference_as_percent_of_the_mean_size": 2.3, "mean_absolute_difference_in_changes_between_atoms_as_percent_of_their_mean_size": 2.7}, "PBEsol against HSE06": {"on_each_atom's_sign": {"agree": 13, "disagree": 0, "too_close_to_tell": 2}, "on_each_pair's_order": {"agree": 102, "disagree": 0, "too_close_to_tell": 3}, "mean_difference": -0.147, "mean_absolute_difference_as_percent_of_the_mean_size": 8.5, "mean_absolute_difference_in_changes_between_atoms_as_percent_of_their_mean_size": 6.9}}, "PBEsol's initial-state shifts of all the Si atoms, with no hole": [{"layer": "Si₀.₅Ge₀.₅", "bonded_to": "two Ge, one O and one Si", "atoms": 1, "mean_eV": 0.54}, {"layer": "Si₀.₅Ge₀.₅", "bonded_to": "two Ge and two Si", "atoms": 39, "mean_eV": -0.01, "range_eV": [-0.25, 0.2]}, {"layer": "Si₀.₅Ge₀.₅", "bonded_to": "three O and one Ge", "atoms": 3, "mean_eV": 1.15, "range_eV": [0.93, 1.31]}, {"layer": "Si₀.₅Ge₀.₅", "bonded_to": "two O, one Ge and one Si", "atoms": 4, "mean_eV": 0.73, "range_eV": [0.55, 1.1]}, {"layer": "Si₀.₅Ge₀.₅", "bonded_to": "two Si, one Ge and one O", "atoms": 7, "mean_eV": 0.48, "range_eV": [0.34, 0.63]}, {"layer": "Si₀.₅Ge₀.₅", "bonded_to": "three Si and one Ge", "atoms": 4, "mean_eV": -0.29, "range_eV": [-0.72, -0.05]}, {"layer": "Si₀.₅Ge₀.₅", "bonded_to": "two O and two Si", "atoms": 1, "mean_eV": 0.52}, {"layer": "Si₀.₅Ge₀.₅", "bonded_to": "three Si and one O", "atoms": 1, "mean_eV": 0.29}, {"layer": "amorphous SiO₂", "bonded_to": "four O", "atoms": 29, "mean_eV": 1.34, "range_eV": [1.1, 1.82]}], "median minutes for one hole on 32 CPUs, with each functional starting from the last one's orbitals": {"PBEsol": 4.2, "r²SCAN": 5.3, "HSE06": 28.6}, "run_times": ["single points of the ground state in VASP, in PBEsol, then r²SCAN, then HSE06 (212 atoms): 3,762 s on 32 vCPUs (AMD EPYC).", "single points with a core hole in VASP, in PBEsol, then r²SCAN, then HSE06, 15 runs (212 atoms): 1,711 to 2,985 s each on 32 vCPUs (AMD EPYC, Intel Xeon)."]}